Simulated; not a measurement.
{"material": "amorphous La₀.₇Ti₀.₃O₁.₄₁N₀.₁₆ on GaN", "family": "amorphous insulators on GaN and silicon carbide", "design": {"channel": "GaN", "host": "La", "guest": "Ti", "share": 0.3, "nitrogen": 0.1}, "what": "one cell of amorphous La₀.₇Ti₀.₃O₁.₄₁N₀.₁₆", "formula": "La26Ti11N6O52", "method": "Quenched from the melt with the learned potential PET-MAD, which also gave the vibrations, and relaxed with its cell in r²SCAN (our DFT code). The gap with vibrations is from one snapshot, so its difference from the gap at rest is noisy. A gap is at Γ. It passes over one filled level for every 20 anions, and up to as many empty ones that are spread over fewer than ten atoms. The optical permittivity is from r²SCAN in VASP.", "check_against_measurements": {"summary": "Barriers for holes were compared with 18 photoemission values from three groups, mostly of simple oxides on GaN. A change of insulator within one group's values was 0.63 eV off, against 1.03 eV for predicting no change, but among the metal oxides alone it was hardly better than predicting no change. Barriers for electrons failed the same check (1.6 eV off, no better than no change), and oxynitrides, the interface's own dipole and the other properties are unchecked.", "properties": {"barrier for holes": {"bar": "missed, with an error in a change of 0.63 eV, where 0.5 was allowed and predicting no change gives 1.03", "least_change_taken_as_resolved": "0.65 eV"}}, "failed": {"barrier for electrons": "an error in a change of 1.63 eV, against a bar of 0.50 and 1.60 for predicting no change"}}, "known_limit": "Against 12 measured cases on GaN and SiC, ten of this method's conduction edges were within about 0.8 eV, as often high as low. MgO's was about 3 eV too low, and that of an oxide of Al and Ti 1.5 eV too high. So a change in the barrier for electrons between insulators was no better than predicting none.", "caveats": ["By our own rule, a cell is partly crystallised if its cations' strongest Bragg peak is over half a perfect crystal's. Glassy ones have 0.15 to 0.4 of it, and some lie between.", "The hybrid's gaps of these glasses can miss those of real films by about 2 eV either way. Silica's is 9.9 eV against a measured 8.9 (Afanas'ev and Stesmans, 2000), and MgO's barriers on GaN are 2.3 eV for holes and 0.1 for electrons, against a measured 1.2 and 2.8 (Supardan and colleagues, 2019)."], "quench_ps": 13.8, "partly_crystallised": false, "density_g_cm3": 5.355, "optical_permittivity_zz": 4.372, "gap_ev": {"r2scan": 3.247, "hse06": 4.168, "dielectric_dependent_pbe0": 4.741, "dielectric_dependent_pbe0_with_vibrations": 4.645}, "cations": {"La": {"anions_around": 6.615, "median_bond_angstrom": 2.482}, "Ti": {"anions_around": 4.545, "median_bond_angstrom": 1.882}}, "largest_force_left_ev_angstrom": 0.039, "structure_from_learned_potential": {"lattice_angstrom": [[11.588, 0.0, 0.0], [0.0, 11.588, 0.0], [0.0, 0.0, 11.588]], "sites_fractional": [["N", 0.0297, 0.4317, 0.6873], ["La", 0.9021, 0.5263, 0.0137], ["Ti", 0.7912, 0.5256, 0.7488], ["O", 0.4539, 0.7907, 0.5444], ["La", 0.6319, 0.0005, 0.1119], ["La", 0.8749, 0.1956, 0.1106], ["N", 0.0323, 0.5052, 0.1925], ["N", 0.489, 0.7636, 0.7854], ["O", 0.2843, 0.4708, 0.7181], ["O", 0.3325, 0.6785, 0.9706], ["La", 0.7051, 0.7726, 0.8745], ["O", 0.8738, 0.6108, 0.5969], ["Ti", 0.4157, 0.17, 0.1856], ["O", 0.4644, 0.5576, 0.6385], ["Ti", 0.1789, 0.6744, 0.9698], ["La", 0.3991, 0.3334, 0.5713], ["La", 0.8373, 0.0189, 0.6996], ["O", 0.9915, 0.0272, 0.1487], ["La", 0.7735, 0.7823, 0.4954], ["N", 0.6566, 0.5996, 0.7603], ["Ti", 0.9866, 0.504, 0.5455], ["La", 0.5499, 0.1825, 0.8899], ["O", 0.8526, 0.7162, 0.3115], ["O", 0.2344, 0.2246, 0.5481], ["O", 0.1198, 0.0802, 0.4093], ["O", 0.9804, 0.3328, 0.0073], ["O", 0.7573, 0.3913, 0.6399], ["O", 0.7669, 0.0976, 0.2594], ["Ti", 0.3972, 0.5333, 0.2859], ["O", 0.6859, 0.204, 0.0412], ["La", 0.9259, 0.2748, 0.8103], ["O", 0.3201, 0.4714, 0.1698], ["N", 0.1355, 0.7592, 0.5427], ["O", 0.8816, 0.6333, 0.8378], ["O", 0.3255, 0.6724, 0.3288], ["O", 0.0145, 0.2729, 0.2568], ["O", 0.1664, 0.2835, 0.8434], ["O", 0.9479, 0.9021, 0.5556], ["Ti", 0.154, 0.4296, 0.7897], ["La", 0.1921, 0.0822, 0.8151], ["La", 0.615, 0.3987, 0.104], ["La", 0.0929, 0.6673, 0.2983], ["O", 0.2026, 0.9773, 0.9895], ["O", 0.2775, 0.9385, 0.397], ["O", 0.8002, 0.4241, 0.8725], ["Ti", 0.6708, 0.2544, 0.6454], ["O", 0.0628, 0.8669, 0.3283], ["La", 0.4501, 0.5443, 0.847], ["La", 0.1756, 0.0133, 0.2213], ["O", 0.9827, 0.0807, 0.8729], ["O", 0.3739, 0.4636, 0.4235], ["O", 0.4991, 0.3789, 0.9489], ["O", 0.4472, 0.1039, 0.0487], ["O", 0.7075, 0.6016, 0.0403], ["O", 0.5211, 0.2709, 0.2403], ["La", 0.6994, 0.4704, 0.452], ["La", 0.4042, 0.8806, 0.9515], ["O", 0.736, 0.1881, 0.7788], ["O", 0.6601, 0.8934, 0.3552], ["O", 0.6832, 0.8433, 0.6656], ["La", 0.4491, 0.8471, 0.3484], ["O", 0.1039, 0.7361, 0.0933], ["O", 0.5987, 0.3034, 0.4933], ["O", 0.5314, 0.2772, 0.7114], ["Ti", 0.5553, 0.689, 0.6532], ["La", 0.2974, 0.6312, 0.5412], ["Ti", 0.1021, 0.8967, 0.4882], ["O", 0.4614, 0.0451, 0.2696], ["O", 0.8052, 0.3968, 0.1895], ["O", 0.678, 0.0997, 0.5804], ["O", 0.1971, 0.9906, 0.6146], ["O", 0.6048, 0.9604, 0.9149], ["Ti", 0.2684, 0.0702, 0.5012], ["O", 0.3879, 0.0364, 0.8085], ["La", 0.6123, 0.1265, 0.3907], ["O", 0.7925, 0.8674, 0.0965], ["La", 0.5043, 0.9528, 0.6668], ["O", 0.1181, 0.5358, 0.4664], ["O", 0.13, 0.7731, 0.8594], ["O", 0.6403, 0.6464, 0.4988], ["O", 0.2612, 0.1986, 0.1953], ["La", 0.1606, 0.3632, 0.106], ["La", 0.0416, 0.2415, 0.4848], ["Ti", 0.9389, 0.4096, 0.2755], ["La", 0.8745, 0.9261, 0.2779], ["O", 0.4274, 0.0903, 0.5181], ["La", 0.002, 0.7419, 0.7086], ["O", 0.5569, 0.5421, 0.2602], ["O", 0.8848, 0.8651, 0.8186], ["O", 0.9507, 0.1679, 0.6353], ["O", 0.5195, 0.8301, 0.1355], ["La", 0.0007, 0.9076, 0.9812], ["O", 0.133, 0.5226, 0.9276], ["La", 0.6784, 0.7065, 0.1973], ["N", 0.9065, 0.4167, 0.4363]]}, "structure_after_r2scan": {"lattice_angstrom": [[11.266, 0.361, 0.112], [0.361, 11.913, 0.182], [0.112, 0.182, 11.693]], "sites_fractional": [["N", 0.0145, 0.4394, 0.693], ["La", 0.9101, 0.5153, 0.0043], ["Ti", 0.7749, 0.5256, 0.7583], ["O", 0.5204, 0.8277, 0.5444], ["La", 0.6456, 0.9946, 0.1154], ["La", 0.885, 0.1934, 0.1113], ["N", 0.0084, 0.5042, 0.1943], ["N", 0.468, 0.7974, 0.7817], ["O", 0.2867, 0.4639, 0.6953], ["O", 0.3466, 0.663, 0.9604], ["La", 0.7195, 0.772, 0.8909], ["O", 0.8351, 0.6037, 0.5963], ["Ti", 0.416, 0.1645, 0.1895], ["O", 0.4833, 0.5941, 0.6217], ["Ti", 0.1882, 0.657, 0.9628], ["La", 0.3814, 0.3113, 0.5577], ["La", 0.8444, 0.015, 0.7059], ["O", 0.0053, 0.0192, 0.1494], ["La", 0.7567, 0.7839, 0.4941], ["N", 0.6399, 0.6096, 0.7841], ["Ti", 0.9593, 0.5027, 0.5459], ["La", 0.5467, 0.1815, 0.8965], ["O", 0.8794, 0.7311, 0.3205], ["O", 0.2154, 0.2301, 0.5023], ["O", 0.1044, 0.065, 0.401], ["O", 0.9989, 0.3221, 0.0019], ["O", 0.7271, 0.3942, 0.6575], ["O", 0.7876, 0.1094, 0.2732], ["Ti", 0.3942, 0.5407, 0.2888], ["O", 0.6903, 0.1962, 0.0416], ["La", 0.9196, 0.2716, 0.809], ["O", 0.2747, 0.4955, 0.2057], ["N", 0.1608, 0.7748, 0.5761], ["O", 0.876, 0.6244, 0.8301], ["O", 0.3352, 0.6776, 0.3427], ["O", 0.0078, 0.2798, 0.2584], ["O", 0.1671, 0.2743, 0.8073], ["O", 0.9462, 0.8966, 0.5444], ["Ti", 0.1538, 0.4228, 0.778], ["La", 0.188, 0.0765, 0.8127], ["La", 0.6114, 0.3958, 0.0971], ["La", 0.0873, 0.6568, 0.2875], ["O", 0.2122, 0.9594, 0.9919], ["O", 0.2909, 0.9408, 0.4071], ["O", 0.7888, 0.422, 0.881], ["Ti", 0.6625, 0.2515, 0.6458], ["O", 0.0921, 0.8524, 0.3336], ["La", 0.4477, 0.5317, 0.8308], ["La", 0.1902, 0.0005, 0.2202], ["O", 0.9816, 0.0758, 0.8739], ["O", 0.406, 0.4682, 0.4306], ["O", 0.4893, 0.3762, 0.9434], ["O", 0.4479, 0.0974, 0.0557], ["O", 0.7324, 0.6168, 0.0411], ["O", 0.5132, 0.2694, 0.2315], ["La", 0.6429, 0.4914, 0.4855], ["La", 0.4088, 0.882, 0.9602], ["O", 0.7306, 0.1823, 0.7796], ["O", 0.6775, 0.9117, 0.3486], ["O", 0.6972, 0.8312, 0.6856], ["La", 0.4707, 0.8429, 0.3531], ["O", 0.1064, 0.7183, 0.0841], ["O", 0.597, 0.2988, 0.4955], ["O", 0.5143, 0.2625, 0.7073], ["Ti", 0.5551, 0.7265, 0.6775], ["La", 0.2933, 0.6228, 0.5429], ["Ti", 0.1127, 0.8936, 0.4921], ["O", 0.4688, 0.0462, 0.2792], ["O", 0.8003, 0.3878, 0.1706], ["O", 0.6808, 0.0959, 0.5834], ["O", 0.1928, 0.008, 0.6136], ["O", 0.614, 0.9583, 0.9202], ["Ti", 0.2619, 0.0728, 0.4917], ["O", 0.3905, 0.0474, 0.8184], ["La", 0.6218, 0.1289, 0.3894], ["O", 0.812, 0.8667, 0.101], ["La", 0.5135, 0.981, 0.6728], ["O", 0.0872, 0.5667, 0.4816], ["O", 0.1289, 0.7519, 0.8542], ["O", 0.6375, 0.6662, 0.4017], ["O", 0.2547, 0.1903, 0.1996], ["La", 0.1581, 0.3629, 0.1247], ["La", 0.0134, 0.2256, 0.4701], ["Ti", 0.9154, 0.4105, 0.2755], ["La", 0.8936, 0.9296, 0.2927], ["O", 0.419, 0.1054, 0.5236], ["La", 0.9987, 0.7306, 0.7036], ["O", 0.5423, 0.5384, 0.2249], ["O", 0.8978, 0.858, 0.8246], ["O", 0.9409, 0.1689, 0.6393], ["O", 0.5334, 0.8333, 0.1442], ["La", 0.0086, 0.8949, 0.9863], ["O", 0.1509, 0.5091, 0.9183], ["La", 0.7038, 0.7013, 0.2061], ["N", 0.8853, 0.4173, 0.4387]]}, "run_times": ["r²SCAN and HSE06 on the channel's crystal in our DFT code (4 atoms): 11 s on 16 vCPUs (Intel Xeon).", "melt, quench and vibrations of the glass with PET-MAD, 6 runs (95 atoms): 1,873 to 1,937 s each on 4 vCPUs (AMD EPYC).", "r²SCAN relaxation of the glass in our DFT code, 6 runs (95 atoms): 375 to 842 s each on 16 vCPUs (Intel Xeon).", "levels of the glass in our DFT code, once with HSE06 and twice with dielectric-dependent PBE0, 6 runs (95 atoms): 301 to 638 s each on 16 vCPUs (AMD EPYC, Intel Xeon).", "melt and quench of the insulator on the channel with PET-MAD, 10 runs (277 atoms): 719 to 3,154 s each on 16 vCPUs (AMD EPYC, Intel Xeon).", "r²SCAN relaxation of the stack in our DFT code, 10 runs (367 atoms): 475 to 1,443 s each on 16 vCPUs (AMD EPYC, Intel Xeon)."]}